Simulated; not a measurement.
{"formula": "CuAlS2", "space_group": "I-42d", "property": "the gap and the moments in a hybrid functional", "method": {"name": "a hybrid functional, starting from the crystal as relaxed in r²SCAN", "program": "dft", "settings": {"hybrid": "r2SCANh"}, "run_in": "r²SCANh", "as_run": ["The DFT code calculated the crystal as relaxed in r²SCAN, with no atom moved, in r²SCANh, which has 10% exact exchange at every range, with the rest of exchange and correlation from r²SCAN."], "in_general": "Bands and any moments are made self-consistent in the hybrid from the ground state's magnetic order, with atoms held and without spin–orbit coupling. The less a crystal screens, the more exact exchange it needs. In our tests against 125 nonmagnetic solids' measured gaps, HSE06 was mostly nearer where PBE0 gave under 5 eV, which averaged 0.5 too wide. PBE0 was nearer above. Beyond 6.5 eV both fell short. The DFT code gives the levels and the moments, and our own scripts find the band edges among them."}, "notes": ["The DFT code calculated the crystal as relaxed in r²SCAN, with no atom moved, in r²SCANh, which has 10% exact exchange at every range, with the rest of exchange and correlation from r²SCAN."], "values": {"band_gap_by_r²SCANh_in_eV": 3.0}, "structure": {"cell": {"a": 5.294, "c": 10.478}, "sites": [["Cu", "4a", 0, 0, 0], ["Al", "4b", 0, 0, 0.5], ["S", "8d", 0.2568, 0.25, 0.125]], "relaxed_in": "r²SCAN", "starting_structure": "a measured one from the Crystallography Open Database"}, "notes_on_the_results": {"notes": ["Band gap (r²SCANh): 3.00 eV, direct, at Γ. r²SCAN's own gap is 2.28 eV, and direct."]}, "run_times": {"this_calculation": ["r²SCANh single point with band energies (8 atoms, 75 k-points, bands at 5 k-points): 32 s on 16 vCPUs (Intel Xeon)."]}}